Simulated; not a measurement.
{"formula": "Sc2InAl5", "space_group": "Amm2", "property": "orbital make-up of the electronic states", "method": {"name": "r²SCAN, with Löwdin's projections of the states", "program": "our DFT code", "known_error": "In our tests on 61 crystals, our DFT code and VASP agreed within 0.05 eV on a centre and 1 point on a share nine times in ten, but another choice of orbitals often changes a share by 10 to 60% of itself, and typically moves a centre by 0.1 eV, or by 0.3 for an early metal's d and 0.7 for a metal's p."}, "notes": ["Our DFT code projects the states on free atoms' orbitals, made orthogonal by Löwdin's method, and our own script averages over energy, so counts and shares are approximate.", "A shell's centre is the mean energy of the middle 80% of its filled states, over all its element's atoms, and its marks are the means around their 10% and 90% points. Its count includes its share of the bonds, so a formally empty shell has one too.", "Energies are from the Fermi level, and states are counted down to −17 eV. A shell may have gaps between its marks, so its centre is a mean and needn't be a level. Weight in a distant band can pull a mark far out, and the centre too.", "Densities of states are of both spins, and are converged to about 5%, except beside narrow peaks and in dips. Those at the Fermi level are averaged over about 0.1 eV, so beside a steep edge they take in its tail.", "The rest of the states lies in shells that aren't named, such as most elements' outer s, or in no orbital, as between the atoms. Most metals' empty p shells aren't projected on, so their neighbours' counts and shares take in part of that weight.", "The d shell of Sc is wide enough to take in part of the neighbours' states, so its weight in the filled states and at the Fermi level can be too high.", "These states are calculated without spin–orbit coupling, which would split In 5p."], "values": {"filled_shells": {"Sc 3d": {"electrons_per_atom": 2.1, "centre_eV": -2.03, "lower_mark_eV": -5.2, "upper_mark_eV": -0.3}, "In 5s": {"electrons_per_atom": 1.0, "centre_eV": -6.39, "lower_mark_eV": -9.7, "upper_mark_eV": -2.0}, "In 5p": {"electrons_per_atom": 2.2, "centre_eV": -3.91, "lower_mark_eV": -7.8, "upper_mark_eV": -1.0}, "Al 3p": {"electrons_per_atom": 2.2, "centre_eV": -3.65, "lower_mark_eV": -7.8, "upper_mark_eV": -0.9}}, "states_at_the_fermi_level_per_eV_per_atom": 0.47, "mean_states_per_eV_per_atom_in_ranges_from_the_fermi_level": {"−1.5 to 0 eV": 0.39, "−0.3 to 0 eV": 0.42, "0 to 0.3 eV": 0.44, "0 to 1.5 eV": 0.52}, "shares_at_the_fermi_level_percent": {"Sc 3d": 39, "Al 3p": 35, "In 5p": 6, "In 5s": 2, "the rest": 18}, "states_at_the_fermi_level_per_eV_per_atom_of_its_element": {"Sc 3d": 0.74, "In 5s": 0.071, "In 5p": 0.24, "Al 3p": 0.26}}, "structure": {"cell": {"a": 4.728, "b": 5.986, "c": 10.253}, "sites": [["Sc", "2a", 0, 0, 0], ["Sc", "2b", 0.5, 0, 0.3265], ["In", "2a", 0, 0, 0.5014], ["Al", "2b", 0.5, 0, 0.8222], ["Al", "4d", 0, 0.2346, 0.7449], ["Al", "4e", 0.5, 0.2394, 0.5892]], "relaxed_in": "r²SCAN", "starting_structure": "a calculated one from the Open Quantum Materials Database"}, "ground_state": {"method": "r²SCAN", "program": "our DFT code", "energy_above_hull_meV_per_atom": 97, "magnetic_order": "none"}, "notes_on_the_results": {"notes": ["Within 1.5 eV of the Fermi level the density of states, per eV and atom and averaged over about 0.1 eV, is highest (0.74) at +1.00 eV. Within 1.5 eV of the Fermi level it is lowest (0.26) at +0.45 eV."]}, "run_times": {"this_property": ["Our DFT code, r²SCAN single point with density of states (8 atoms, 392 k-points, 2,366-point k-mesh for the density of states): 22 s on 16 vCPUs (AMD EPYC)."]}}